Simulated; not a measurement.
{"material": "ScSe on 6H-SiC(000-1)", "family": "contacts to silicon carbide", "design": {"semiconductor": "6H-SiC", "face": "(000-1)", "contact": "ScSe"}, "name": "ScSe on 6H-SiC(000-1)", "semiconductor": "6H-SiC", "semiconductor_face": "(000-1)", "contact": "ScSe", "contact_structure": "relaxed from COD 1537916", "contact_space_group": "Fm-3m", "spin": "none, so any magnetic order is left out", "terminating_element": null, "segregated_element": null, "method": "Periodic cells of alternating semiconductor and contact, each with two interfaces and its own orientation of the contact, which takes the strain. The learned potential PET-MAD chose each cell's endings and arrangement. Our DFT code then relaxed all but the semiconductor's middle in r²SCAN (PAW, 480 eV). A barrier joins r²SCAN's Fermi level to the bulk's HSE06 band edges through the electrostatic potential in that middle, with spin–orbit coupling in the valence edge. It is the named face's, and the interface energy is the mean of that face's and the opposite one's. The interface energy is against the bulk semiconductor and the strained contact, whose strain energy is the learned potential's, at the chemical potentials given, which are in the middle of any range that is left free, and against the pure element for any added atoms. That with no reservoir has each cell at the potentials that favour it least, of those that the two crystals allow. A relaxation has settled once its forces are under 0.12 eV/Å and the next step promises under 0.03 eV, or once they are under 0.35 eV/Å and two steps have gained under 0.03 eV.", "check_against_measurements": {"summary": "This method failed its comparison with measurements on such contacts. Against 8 published barriers of cleanly laid or reacted contacts on bare 6H-SiC, it was 0.39 eV off (root mean square), and 0.18 eV too high on average. Seven more, on oxygen-covered 3C-SiC, were 0.71 eV too low. Over all 15, the difference between two contacts was 0.51 eV off, which is worse than the 0.41 eV of predicting none, and had the right sign in only 12 of 23 pairs that differ by 0.2 eV or more. Most compounds, and interface energies, are unchecked. The calculated gaps are 0.11 to 0.14 eV under the measured ones in Hara's thesis (Kyoto University). So these values are this method's, and aren't known to be a real contact's.", "properties": {}}, "notes": ["on this polar face the barrier is rough, as the potential's slope in the semiconductor's middle is followed in a straight line to the face", "every interface is clean and at 0 K; the search lets the outer 3 to 4 Å of each crystal mix, which for a reactive metal can take up most or all of the contact, as that may be only 11 Å thick", "the search is short and can miss the lowest arrangement, and the barriers have no image lowering or band bending", "the k-mesh is shifted to leave out the zone's centre, so states at a band's very edge aren't sampled; a negative barrier means that the Fermi level lies in the band, and its size is rough", "VASP supplied the band edges' small steps from the k-mesh to the true extrema, and the spin–orbit shift", "the search could add or remove outer atoms, so the element that meets the contact needn't be the one that usually ends this face"], "electron_barrier_eV": 1.44, "hole_barrier_eV": 1.46, "hse06_band_gap_eV": 2.91, "interface_energy_J_per_m2": 1.29, "interface_energy_with_no_reservoir_J_per_m2": 1.4, "values_are": "means over the cells", "cells_without_a_result": 0, "barrier_standard_error_eV": 0.29, "barrier_standard_error_is": "from these cells' scatter", "chemical_potentials_against_the_elements_eV": {"Si": -0.36, "C": -0.36, "Sc": -1.82, "Se": -1.82}, "cells": [{"contact_face": "(100)", "contact_strains_percent": [1.4, -2.4], "area_angstrom2": 73.8, "formula": "C81Sc30Se30Si81", "electron_barrier_eV": 2.0, "hole_barrier_eV": 0.91, "interface_energy_J_per_m2": 1.36, "rough_electron_barrier_at_the_opposite_face_eV": 1.22, "k_mesh": [6, 2, 1], "largest_force_eV_per_angstrom": 0.083, "relaxation_settled": true, "thickest_mixed_layer_angstrom": 0.0, "contact_atoms": 60, "contact_atoms_over_3.6_angstrom_from_the_semiconductors": 40, "structure_from_the_learned_potential": {"lattice_angstrom": [[4.615, 2.664, 0.0], [-9.23, 10.658, 0.0], [-1.319, 4.694, 40.606]], "species": ["Se", "Sc", "Se", "Se", "Se", "Se", "Sc", "Sc", "Sc", "Sc", "Se", "Se", "Se", "Se", "Se", "Sc", "Sc", "Sc", "Sc", "Sc", "Si", "Si", "Si", "Si", "Si", "Si", "Si", "Si", "Si", "C", "C", "C", "C", "C", "C", "C", "C", "C", "Si", "Si", "Si", "Si", "Si", "Si", "Si", "Si", "Si", "C", "C", "C", "C", "C", "C", "C", "C", "C", "Si", "Si", "Si", "Si", "Si", "Si", "Si", "Si", "Si", "C", "C", "C", "C", "C", "C", "C", "C", "C", "Si", "Si", "Si", "Si", "Si", "Si", "Si", "Si", "Si", "C", "C", "C", "C", "C", "C", "C", "C", "C", "Si", "Si", "Si", "Si", "Si", "Si", "Si", "Si", "Si", "C", "C", "C", "C", "C", "C", "C", "C", "C", "Si", "Si", "Si", "Si", "Si", "Si", "Si", "Si", "Si", "C", "C", "C", "C", "C", "C", "C", "C", "C", "Si", "Si", "Si", "Si", "Si", "Si", "Si", "Si", "Si", "C", "C", "C", "C", "C", "C", "C", "C", "C", "Si", "Si", "Si", "Si", "Si", "Si", "Si", "Si", "Si", "C", "C", "C", "C", "C", "C", "C", "C", "C", "Si", "Si", "Si", "Si", "Si", "Si", "Si", "Si", "Si", "C", "C", "C", "C", "C", "C", "C", "C", "C", "Sc", "Sc", "Sc", "Sc", "Sc", "Se", "Se", "Se", "Se", "Se", "Sc", "Sc", "Sc", "Sc", "Sc", "Se", "Se", "Se", "Se", "Se", "Sc", "Sc", "Sc", "Sc", "Sc", "Se", "Se", "Se", "Se", "Se", "Sc", "Sc", "Sc", "Sc", "Sc", "Se", "Se", "Se", "Se", "Se"], "cartesian_positions_angstrom": [[-1.308, 6.383, -16.353], [-3.614, 5.052, -16.398], [-4.082, 11.177, -16.348], [1.457, 1.583, -16.347], [-4.996, 7.451, -16.346], [-2.227, 2.654, -16.342], [-6.388, 9.847, -16.371], [3.768, 2.914, -16.367], [-2.686, 8.782, -16.349], [0.079, 3.991, -16.345], [-3.66, 5.029, -13.705], [-6.405, 9.777, -13.675], [3.706, 2.931, -13.67], [-2.656, 8.807, -13.671], [0.116, 3.991, -13.666], [-4.898, 7.454, -12.895], [-2.197, 2.747, -12.89], [1.469, 1.38, -12.678], [-4.259, 11.277, -12.668], [-1.412, 6.319, -12.652], [-1.554, 4.419, -10.42], [-3.108, 7.11, -10.421], [1.568, 4.441, -10.411], [-6.139, 7.132, -10.41], [-4.595, 9.725, -10.4], [-0.025, 1.822, -10.398], [-7.703, 9.794, -10.396], [-6.142, 12.419, -10.399], [-0.013, 7.098, -10.361], [-1.564, 6.207, -9.788], [-4.606, 11.528, -9.78], [1.526, 0.91, -9.775], [0.006, 3.586, -9.766], [-3.05, 8.878, -9.765], [-6.16, 8.907, -9.757], [3.094, 3.541, -9.757], [-4.618, 6.216, -9.741], [1.534, 6.218, -9.741], [-1.544, 6.217, -7.88], [-4.608, 11.539, -7.877], [-3.07, 8.878, -7.876], [-0.001, 3.563, -7.876], [1.534, 0.902, -7.875], [3.082, 3.548, -7.872], [-6.157, 8.89, -7.871], [1.539, 6.217, -7.859], [-4.615, 6.22, -7.86], [-9.223, 10.653, -7.256], [-6.155, 10.668, -7.257], [-3.074, 10.655, -7.253], [-4.615, 8.0, -7.253], [-1.537, 7.989, -7.25], [-0.005, 5.334, -7.25], [-1.534, 2.663, -7.253], [-3.075, 5.331, -7.246], [1.537, 2.672, -7.251], [-6.152, 10.661, -5.354], [-4.614, 7.996, -5.354], [-3.075, 10.657, -5.353], [-3.073, 5.331, -5.349], [-1.538, 7.992, -5.351], [-1.535, 2.665, -5.354], [-0.001, 5.331, -5.351], [0.003, -0.001, -5.353], [1.539, 2.667, -5.352], [1.539, 0.889, -4.722], [-6.153, 8.883, -4.723], [-4.613, 11.546, -4.722], [-4.614, 6.218, -4.722], [-3.076, 8.882, -4.721], [1.54, 6.217, -4.722], [-1.537, 6.218, -4.718], [3.079, 3.553, -4.723], [0.001, 3.554, -4.721], [1.538, 0.888, -2.831], [-6.153, 8.882, -2.831], [-4.615, 11.546, -2.831], [-4.615, 6.217, -2.831], [-3.077, 8.882, -2.831], [1.538, 6.217, -2.831], [-1.538, 6.217, -2.831], [3.077, 3.553, -2.831], [0.0, 3.553, -2.831], [0.0, 1.776, -2.204], [-7.692, 9.77, -2.204], [-6.153, 12.434, -2.204], [-1.538, 9.77, -2.204], [-4.615, 9.77, -2.204], [0.0, 7.105, -2.204], [-3.077, 7.105, -2.204], [1.538, 4.441, -2.204], [-1.538, 4.441, -2.204], [0.0, 1.776, -0.317], [-7.692, 9.77, -0.317], [-6.153, 12.434, -0.317], [-1.538, 9.77, -0.317], [-4.615, 9.77, -0.317], [0.0, 7.105, -0.317], [-3.077, 7.105, -0.317], [1.538, 4.441, -0.317], [-1.538, 4.441, -0.317], [-6.153, 10.658, 0.307], [-4.615, 7.993, 0.307], [-3.077, 10.658, 0.307], [-3.077, 5.329, 0.307], [-1.538, 7.993, 0.307], [-1.538, 2.664, 0.307], [0.0, 5.329, 0.307], [0.0, 0.0, 0.307], [1.538, 2.664, 0.307], [-6.153, 10.658, 2.2], [-4.615, 7.993, 2.2], [-3.077, 10.658, 2.2], [-3.077, 5.329, 2.2], [-1.538, 7.993, 2.2], [-1.538, 2.664, 2.2], [0.0, 5.329, 2.2], [0.0, 0.0, 2.2], [1.538, 2.664, 2.2], [0.0, 1.776, 2.831], [-7.692, 9.77, 2.831], [-6.153, 12.434, 2.831], [-1.538, 9.77, 2.831], [-4.615, 9.77, 2.831], [0.0, 7.105, 2.831], [-3.077, 7.105, 2.831], [1.538, 4.441, 2.831], [-1.538, 4.441, 2.831], [0.0, 1.777, 4.725], [-7.689, 9.766, 4.726], [-6.153, 12.432, 4.724], [-1.54, 9.77, 4.726], [-4.617, 9.766, 4.722], [0.001, 7.102, 4.725], [-3.078, 7.105, 4.725], [1.537, 4.439, 4.721], [-1.537, 4.438, 4.722], [1.538, 0.886, 5.348], [-6.151, 8.879, 5.358], [-4.614, 11.539, 5.344], [-4.617, 6.215, 5.349], [-3.08, 8.883, 5.348], [1.542, 6.213, 5.347], [-1.54, 6.212, 5.347], [3.074, 3.553, 5.344], [0.001, 3.554, 5.353], [3.067, 3.554, 7.235], [-4.61, 11.531, 7.236], [-1.544, 6.208, 7.238], [-3.083, 8.889, 7.242], [-7.692, 11.542, 7.24], [-3.069, 3.544, 7.241], [-4.622, 6.213, 7.242], [0.004, 3.558, 7.25], [-6.145, 8.88, 7.262], [4.599, 2.65, 7.817], [-1.557, 7.985, 7.836], [-3.088, 5.313, 7.849], [1.536, 2.66, 7.858], [-6.151, 10.663, 7.862], [0.005, 5.342, 7.858], [-4.6, 7.986, 7.867], [-1.526, 2.662, 7.863], [-3.069, 10.661, 7.875], [4.558, 2.632, 9.696], [-1.595, 7.946, 9.728], [-3.144, 5.309, 9.751], [1.524, 2.611, 9.775], [-6.183, 10.687, 9.782], [0.004, 5.376, 9.777], [-4.583, 7.96, 9.792], [-1.463, 2.677, 9.789], [-3.009, 10.705, 9.812], [1.452, 0.838, 10.358], [-4.688, 6.164, 10.375], [-6.064, 8.917, 10.387], [-1.598, 6.186, 10.383], [0.048, 3.625, 10.399], [3.07, 3.535, 10.415], [-4.598, 11.554, 10.448], [-3.004, 3.533, 10.45], [-3.053, 8.924, 10.465], [1.566, 4.26, 11.959], [-4.723, 9.8, 11.976], [-1.987, 4.876, 12.168], [-1.314, 8.826, 12.254], [-8.684, 10.754, 12.274], [-3.521, 7.307, 13.313], [0.136, 6.386, 13.319], [-6.332, 12.05, 13.311], [-0.73, 2.56, 13.333], [-7.219, 8.429, 13.362], [-6.326, 12.111, 15.915], [-3.553, 7.334, 15.957], [0.14, 6.268, 15.977], [-0.801, 2.544, 15.976], [-7.259, 8.387, 16.005], [-8.643, 10.792, 16.062], [-2.168, 4.938, 16.06], [-1.247, 8.665, 16.066], [1.516, 3.863, 16.074], [-4.947, 9.717, 16.085], [-8.632, 10.796, 18.827], [-4.934, 9.73, 18.824], [-2.161, 4.934, 18.818], [1.523, 3.879, 18.825], [-1.244, 8.671, 18.825], [-7.247, 8.401, 18.77], [-3.55, 7.331, 18.756], [-0.782, 2.536, 18.76], [-6.328, 12.13, 18.745], [0.14, 6.274, 18.757], [-6.318, 12.136, 21.493], [-7.245, 8.405, 21.501], [0.141, 6.269, 21.497], [-0.788, 2.546, 21.498], [-3.549, 7.343, 21.498], [-4.939, 9.736, 21.519], [-1.242, 8.67, 21.537], [1.522, 3.871, 21.53], [-8.629, 10.806, 21.535], [-2.172, 4.942, 21.529]]}, "structure_relaxed_in_r2scan": {"lattice_angstrom": [[4.615, 2.664, 0.0], [-9.23, 10.658, 0.0], [-1.329, 4.663, 40.729]], "species": ["Se", "Sc", "Se", "Se", "Se", "Se", "Sc", "Sc", "Sc", "Sc", "Se", "Se", "Se", "Se", "Se", "Sc", "Sc", "Sc", "Sc", "Sc", "Si", "Si", "Si", "Si", "Si", "Si", "Si", "Si", "Si", "C", "C", "C", "C", "C", "C", "C", "C", "C", "Si", "Si", "Si", "Si", "Si", "Si", "Si", "Si", "Si", "C", "C", "C", "C", "C", "C", "C", "C", "C", "Si", "Si", "Si", "Si", "Si", "Si", "Si", "Si", "Si", "C", "C", "C", "C", "C", "C", "C", "C", "C", "Si", "Si", "Si", "Si", "Si", "Si", "Si", "Si", "Si", "C", "C", "C", "C", "C", "C", "C", "C", "C", "Si", "Si", "Si", "Si", "Si", "Si", "Si", "Si", "Si", "C", "C", "C", "C", "C", "C", "C", "C", "C", "Si", "Si", "Si", "Si", "Si", "Si", "Si", "Si", "Si", "C", "C", "C", "C", "C", "C", "C", "C", "C", "Si", "Si", "Si", "Si", "Si", "Si", "Si", "Si", "Si", "C", "C", "C", "C", "C", "C", "C", "C", "C", "Si", "Si", "Si", "Si", "Si", "Si", "Si", "Si", "Si", "C", "C", "C", "C", "C", "C", "C", "C", "C", "Si", "Si", "Si", "Si", "Si", "Si", "Si", "Si", "Si", "C", "C", "C", "C", "C", "C", "C", "C", "C", "Sc", "Sc", "Sc", "Sc", "Sc", "Se", "Se", "Se", "Se", "Se", "Sc", "Sc", "Sc", "Sc", "Sc", "Se", "Se", "Se", "Se", "Se", "Sc", "Sc", "Sc", "Sc", "Sc", "Se", "Se", "Se", "Se", "Se", "Sc", "Sc", "Sc", "Sc", "Sc", "Se", "Se", "Se", "Se", "Se"], "cartesian_positions_angstrom": [[-1.306, 6.372, -16.362], [-3.615, 5.04, -16.322], [-4.076, 11.171, -16.362], [1.465, 1.574, -16.364], [-4.983, 7.446, -16.33], [-2.215, 2.652, -16.334], [-6.381, 9.836, -16.346], [3.772, 2.909, -16.341], [-2.674, 8.778, -16.316], [0.093, 3.986, -16.314], [-3.698, 4.992, -13.603], [-6.424, 9.795, -13.647], [3.718, 2.893, -13.645], [-2.645, 8.809, -13.667], [0.134, 3.992, -13.666], [-4.916, 7.493, -12.882], [-2.147, 2.686, -12.874], [1.473, 1.386, -12.595], [-4.234, 11.261, -12.588], [-1.432, 6.291, -12.518], [-1.554, 4.378, -10.414], [-3.139, 7.122, -10.414], [1.566, 4.431, -10.437], [-6.144, 7.131, -10.437], [-4.608, 9.689, -10.409], [-0.065, 1.822, -10.407], [-7.691, 9.788, -10.365], [-6.138, 12.424, -10.366], [-0.001, 7.101, -10.29], [-1.576, 6.195, -9.819], [-4.607, 11.513, -9.789], [1.515, 0.91, -9.786], [0.005, 3.572, -9.745], [-3.057, 8.876, -9.746], [-6.17, 8.896, -9.731], [3.082, 3.529, -9.73], [-4.63, 6.207, -9.724], [1.525, 6.205, -9.724], [-1.544, 6.214, -7.883], [-4.608, 11.532, -7.873], [-3.067, 8.878, -7.872], [0.002, 3.562, -7.871], [1.531, 0.901, -7.872], [3.081, 3.544, -7.86], [-6.159, 8.887, -7.86], [1.535, 6.213, -7.849], [-4.617, 6.215, -7.849], [-9.222, 10.647, -7.254], [-6.158, 10.668, -7.254], [-3.077, 10.653, -7.242], [-4.615, 7.998, -7.246], [-1.538, 7.982, -7.245], [-0.01, 5.333, -7.244], [-1.535, 2.661, -7.245], [-3.072, 5.329, -7.244], [1.536, 2.667, -7.242], [-6.154, 10.663, -5.351], [-4.615, 7.995, -5.35], [-3.077, 10.656, -5.348], [-3.072, 5.33, -5.347], [-1.538, 7.989, -5.348], [-1.536, 2.664, -5.35], [-0.005, 5.33, -5.347], [0.004, -0.004, -5.352], [1.539, 2.665, -5.348], [1.538, 0.888, -4.721], [-6.154, 8.884, -4.724], [-4.615, 11.545, -4.722], [-4.614, 6.217, -4.723], [-3.076, 8.88, -4.721], [1.538, 6.216, -4.723], [-1.539, 6.218, -4.716], [3.08, 3.551, -4.723], [0.001, 3.553, -4.721], [1.538, 0.888, -2.831], [-6.153, 8.882, -2.831], [-4.615, 11.546, -2.831], [-4.615, 6.217, -2.831], [-3.077, 8.882, -2.831], [1.538, 6.217, -2.831], [-1.538, 6.217, -2.831], [3.077, 3.553, -2.831], [0.0, 3.553, -2.831], [0.0, 1.776, -2.204], [-7.692, 9.77, -2.204], [-6.153, 12.434, -2.204], [-1.538, 9.77, -2.204], [-4.615, 9.77, -2.204], [0.0, 7.105, -2.204], [-3.077, 7.105, -2.204], [1.538, 4.441, -2.204], [-1.538, 4.441, -2.204], [0.0, 1.776, -0.317], [-7.692, 9.77, -0.317], [-6.153, 12.434, -0.317], [-1.538, 9.77, -0.317], [-4.615, 9.77, -0.317], [0.0, 7.105, -0.317], [-3.077, 7.105, -0.317], [1.538, 4.441, -0.317], [-1.538, 4.441, -0.317], [-6.153, 10.658, 0.307], [-4.615, 7.993, 0.307], [-3.077, 10.658, 0.307], [-3.077, 5.329, 0.307], [-1.538, 7.993, 0.307], [-1.538, 2.664, 0.307], [0.0, 5.329, 0.307], [0.0, 0.0, 0.307], [1.538, 2.664, 0.307], [-6.153, 10.658, 2.2], [-4.615, 7.993, 2.2], [-3.077, 10.658, 2.2], [-3.077, 5.329, 2.2], [-1.538, 7.993, 2.2], [-1.538, 2.664, 2.2], [0.0, 5.329, 2.2], [0.0, 0.0, 2.2], [1.538, 2.664, 2.2], [0.0, 1.776, 2.831], [-7.692, 9.77, 2.831], [-6.153, 12.434, 2.831], [-1.538, 9.77, 2.831], [-4.615, 9.77, 2.831], [0.0, 7.105, 2.831], [-3.077, 7.105, 2.831], [1.538, 4.441, 2.831], [-1.538, 4.441, 2.831], [0.001, 1.778, 4.724], [-7.69, 9.771, 4.725], [-6.151, 12.436, 4.722], [-1.539, 9.776, 4.723], [-4.617, 9.769, 4.72], [0.0, 7.107, 4.722], [-3.079, 7.11, 4.722], [1.537, 4.443, 4.72], [-1.536, 4.442, 4.72], [1.54, 0.892, 5.349], [-6.153, 8.885, 5.359], [-4.613, 11.543, 5.344], [-4.616, 6.219, 5.347], [-3.078, 8.889, 5.345], [1.542, 6.218, 5.346], [-1.541, 6.217, 5.344], [3.073, 3.557, 5.344], [0.001, 3.556, 5.352], [3.068, 3.557, 7.235], [-4.612, 11.539, 7.236], [-1.544, 6.216, 7.232], [-3.084, 8.892, 7.238], [-7.692, 11.549, 7.241], [-3.07, 3.551, 7.238], [-4.618, 6.22, 7.238], [0.005, 3.563, 7.248], [-6.148, 8.887, 7.261], [4.6, 2.658, 7.823], [-1.555, 7.993, 7.834], [-3.082, 5.319, 7.856], [1.533, 2.67, 7.872], [-6.15, 10.67, 7.867], [0.005, 5.349, 7.863], [-4.602, 7.992, 7.869], [-1.526, 2.669, 7.866], [-3.072, 10.665, 7.879], [4.565, 2.639, 9.692], [-1.593, 7.959, 9.711], [-3.147, 5.324, 9.75], [1.526, 2.61, 9.784], [-6.19, 10.69, 9.781], [-0.005, 5.38, 9.768], [-4.595, 7.958, 9.785], [-1.47, 2.677, 9.774], [-3.015, 10.705, 9.802], [1.457, 0.844, 10.367], [-4.686, 6.168, 10.373], [-6.079, 8.915, 10.395], [-1.592, 6.206, 10.392], [0.026, 3.63, 10.421], [3.076, 3.54, 10.424], [-4.601, 11.56, 10.456], [-3.014, 3.534, 10.455], [-3.058, 8.918, 10.468], [1.564, 4.304, 11.908], [-4.711, 9.78, 11.925], [-1.944, 4.846, 12.115], [-1.306, 8.738, 12.24], [-8.708, 10.739, 12.256], [-3.527, 7.259, 13.361], [0.143, 6.363, 13.381], [-6.346, 12.0, 13.366], [-0.732, 2.518, 13.396], [-7.206, 8.384, 13.412], [-6.328, 12.081, 15.901], [-3.554, 7.303, 15.938], [0.143, 6.233, 15.982], [-0.797, 2.513, 15.97], [-7.25, 8.354, 15.978], [-8.641, 10.758, 16.192], [-2.167, 4.907, 16.187], [-1.246, 8.633, 16.191], [1.521, 3.832, 16.194], [-4.942, 9.692, 16.221], [-8.636, 10.763, 18.976], [-4.939, 9.698, 18.988], [-2.164, 4.901, 18.965], [1.52, 3.842, 18.969], [-1.25, 8.64, 18.972], [-7.249, 8.369, 18.835], [-3.553, 7.301, 18.821], [-0.785, 2.504, 18.824], [-6.328, 12.096, 18.819], [0.138, 6.241, 18.822], [-6.319, 12.097, 21.578], [-7.251, 8.371, 21.581], [0.142, 6.231, 21.568], [-0.792, 2.517, 21.572], [-3.556, 7.317, 21.573], [-4.942, 9.704, 21.685], [-1.242, 8.638, 21.675], [1.523, 3.836, 21.666], [-8.632, 10.774, 21.675], [-2.175, 4.914, 21.666]]}}, {"contact_face": "(100)", "contact_strains_percent": [-2.4, -6.1], "area_angstrom2": 41.0, "formula": "C45Sc15Se15Si45", "electron_barrier_eV": 1.87, "hole_barrier_eV": 1.04, "interface_energy_J_per_m2": 0.95, "rough_electron_barrier_at_the_opposite_face_eV": 1.3, "k_mesh": [6, 4, 1], "largest_force_eV_per_angstrom": 0.054, "relaxation_settled": true, "thickest_mixed_layer_angstrom": 0.0, "contact_atoms": 30, "contact_atoms_over_3.6_angstrom_from_the_semiconductors": 19, "structure_from_the_learned_potential": {"lattice_angstrom": [[4.615, 2.664, 0.0], [-6.153, 5.329, 0.0], [-0.806, -1.649, 38.127]], "species": ["Sc", "Sc", "Se", "Se", "Se", "Sc", "Se", "Se", "Se", "Sc", "Sc", "Sc", "Si", "Si", "Si", "Si", "Si", "C", "C", "C", "C", "C", "Si", "Si", "Si", "Si", "Si", "C", "C", "C", "C", "C", "Si", "Si", "Si", "Si", "Si", "C", "C", "C", "C", "C", "Si", "Si", "Si", "Si", "Si", "C", "C", "C", "C", "C", "Si", "Si", "Si", "Si", "Si", "C", "C", "C", "C", "C", "Si", "Si", "Si", "Si", "Si", "C", "C", "C", "C", "C", "Si", "Si", "Si", "Si", "Si", "C", "C", "C", "C", "C", "Si", "Si", "Si", "Si", "Si", "C", "C", "C", "C", "C", "Si", "Si", "Si", "Si", "Si", "C", "C", "C", "C", "C", "Sc", "Sc", "Sc", "Se", "Se", "Se", "Sc", "Sc", "Se", "Se", "Sc", "Se", "Sc", "Sc", "Sc", "Se", "Se", "Se"], "cartesian_positions_angstrom": [[-2.296, 2.824, -16.561], [1.293, 1.937, -16.54], [3.598, 3.27, -16.412], [-3.577, 5.045, -16.417], [0.01, 4.156, -16.42], [-1.269, 6.379, -16.524], [-2.328, 2.811, -13.784], [1.266, 1.912, -13.776], [-1.231, 6.398, -13.759], [-3.474, 5.103, -12.875], [-0.035, 4.043, -12.696], [3.472, 3.288, -12.691], [-3.063, 7.054, -10.404], [-1.577, 4.482, -10.405], [-0.009, 1.79, -10.4], [1.543, 4.432, -10.403], [-4.605, 4.448, -10.4], [3.078, 3.534, -9.789], [-0.018, 3.568, -9.788], [1.531, 0.902, -9.753], [-3.071, 3.545, -9.751], [-1.52, 6.231, -9.735], [-0.003, 3.562, -7.882], [3.082, 3.547, -7.883], [1.537, 0.891, -7.867], [-3.076, 3.552, -7.866], [-1.535, 6.22, -7.859], [-1.533, 2.661, -7.26], [1.538, 2.672, -7.26], [-3.076, 5.33, -7.248], [0.002, 5.329, -7.246], [0.001, 0.004, -7.246], [-3.075, 5.33, -5.351], [-1.536, 2.664, -5.355], [0.002, 5.329, -5.35], [0.0, 0.003, -5.35], [1.538, 2.668, -5.355], [1.539, 0.89, -4.722], [-3.074, 3.552, -4.722], [-1.536, 6.219, -4.721], [3.076, 3.553, -4.721], [-0.0, 3.553, -4.721], [1.538, 0.888, -2.831], [-3.077, 3.553, -2.831], [-1.538, 6.217, -2.831], [3.077, 3.553, -2.831], [0.0, 3.553, -2.831], [0.0, 1.776, -2.204], [-4.615, 4.441, -2.204], [-3.077, 7.105, -2.204], [1.538, 4.441, -2.204], [-1.538, 4.441, -2.204], [0.0, 1.776, -0.317], [-4.615, 4.441, -0.317], [-3.077, 7.105, -0.317], [1.538, 4.441, -0.317], [-1.538, 4.441, -0.317], [-3.077, 5.329, 0.307], [-1.538, 2.664, 0.307], [0.0, 5.329, 0.307], [0.0, 0.0, 0.307], [1.538, 2.664, 0.307], [-3.077, 5.329, 2.2], [-1.538, 2.664, 2.2], [0.0, 5.329, 2.2], [0.0, 0.0, 2.2], [1.538, 2.664, 2.2], [0.0, 1.776, 2.831], [-4.615, 4.441, 2.831], [-3.077, 7.105, 2.831], [1.538, 4.441, 2.831], [-1.538, 4.441, 2.831], [0.002, 1.771, 4.724], [-4.617, 4.442, 4.724], [-3.078, 7.103, 4.722], [1.539, 4.438, 4.723], [-1.538, 4.44, 4.723], [1.541, 0.887, 5.359], [-3.079, 3.552, 5.345], [-1.541, 6.218, 5.347], [3.078, 3.547, 5.348], [0.0, 3.547, 5.346], [-3.085, 3.552, 7.234], [-0.002, 3.542, 7.234], [3.082, 3.541, 7.239], [-1.543, 6.224, 7.239], [1.547, 0.89, 7.26], [-1.551, 2.65, 7.832], [-0.016, 5.321, 7.832], [1.542, 2.673, 7.871], [-3.064, 5.324, 7.87], [0.01, 0.003, 7.871], [-1.605, 2.638, 9.718], [-0.053, 5.278, 9.719], [1.523, 2.706, 9.79], [-3.045, 5.29, 9.79], [0.073, 0.039, 9.797], [-0.079, 3.526, 10.378], [-3.136, 3.493, 10.378], [-4.536, 6.258, 10.402], [-1.512, 6.253, 10.455], [3.124, 3.553, 10.456], [3.006, 1.732, 11.977], [0.216, 6.131, 12.252], [-0.734, 2.446, 12.251], [1.512, 3.856, 13.342], [-2.054, 4.706, 13.346], [0.512, 0.291, 13.434], [1.511, 3.834, 16.04], [-2.08, 4.724, 16.048], [-0.801, 2.503, 16.159], [0.227, 6.052, 16.161], [0.472, 0.275, 16.119], [2.781, 1.608, 16.18], [0.232, 6.058, 18.966], [-0.797, 2.504, 18.965], [2.793, 1.617, 18.975], [1.509, 3.837, 18.847], [0.483, 0.283, 18.877], [-2.078, 4.726, 18.862]]}, "structure_relaxed_in_r2scan": {"lattice_angstrom": [[4.615, 2.664, 0.0], [-6.153, 5.329, 0.0], [-0.831, -1.67, 38.22]], "species": ["Sc", "Sc", "Se", "Se", "Se", "Sc", "Se", "Se", "Se", "Sc", "Sc", "Sc", "Si", "Si", "Si", "Si", "Si", "C", "C", "C", "C", "C", "Si", "Si", "Si", "Si", "Si", "C", "C", "C", "C", "C", "Si", "Si", "Si", "Si", "Si", "C", "C", "C", "C", "C", "Si", "Si", "Si", "Si", "Si", "C", "C", "C", "C", "C", "Si", "Si", "Si", "Si", "Si", "C", "C", "C", "C", "C", "Si", "Si", "Si", "Si", "Si", "C", "C", "C", "C", "C", "Si", "Si", "Si", "Si", "Si", "C", "C", "C", "C", "C", "Si", "Si", "Si", "Si", "Si", "C", "C", "C", "C", "C", "Si", "Si", "Si", "Si", "Si", "C", "C", "C", "C", "C", "Sc", "Sc", "Sc", "Se", "Se", "Se", "Sc", "Sc", "Se", "Se", "Sc", "Se", "Sc", "Sc", "Sc", "Se", "Se", "Se"], "cartesian_positions_angstrom": [[-2.299, 2.824, -16.542], [1.289, 1.933, -16.538], [3.594, 3.267, -16.384], [-3.574, 5.047, -16.369], [0.008, 4.153, -16.383], [-1.267, 6.379, -16.51], [-2.34, 2.781, -13.739], [1.233, 1.919, -13.735], [-1.237, 6.399, -13.758], [-3.494, 5.093, -12.898], [-0.049, 4.044, -12.619], [3.47, 3.273, -12.617], [-3.073, 7.025, -10.413], [-1.606, 4.485, -10.413], [0.002, 1.784, -10.371], [1.546, 4.44, -10.372], [-4.605, 4.444, -10.439], [3.075, 3.523, -9.798], [-0.026, 3.566, -9.797], [1.522, 0.895, -9.734], [-3.078, 3.536, -9.732], [-1.526, 6.225, -9.727], [-0.006, 3.563, -7.877], [3.083, 3.542, -7.877], [1.533, 0.891, -7.862], [-3.077, 3.547, -7.862], [-1.532, 6.221, -7.865], [-1.532, 2.657, -7.259], [1.535, 2.673, -7.259], [-3.077, 5.329, -7.248], [0.0, 5.327, -7.239], [-0.002, 0.001, -7.239], [-3.077, 5.329, -5.354], [-1.534, 2.661, -5.354], [-0.0, 5.326, -5.348], [-0.002, 0.0, -5.348], [1.538, 2.669, -5.355], [1.538, 0.891, -4.724], [-3.074, 3.551, -4.724], [-1.538, 6.216, -4.719], [3.076, 3.553, -4.72], [-0.0, 3.551, -4.72], [1.538, 0.888, -2.831], [-3.077, 3.553, -2.831], [-1.538, 6.217, -2.831], [3.077, 3.553, -2.831], [0.0, 3.553, -2.831], [0.0, 1.776, -2.204], [-4.615, 4.441, -2.204], [-3.077, 7.105, -2.204], [1.538, 4.441, -2.204], [-1.538, 4.441, -2.204], [0.0, 1.776, -0.317], [-4.615, 4.441, -0.317], [-3.077, 7.105, -0.317], [1.538, 4.441, -0.317], [-1.538, 4.441, -0.317], [-3.077, 5.329, 0.307], [-1.538, 2.664, 0.307], [0.0, 5.329, 0.307], [0.0, 0.0, 0.307], [1.538, 2.664, 0.307], [-3.077, 5.329, 2.2], [-1.538, 2.664, 2.2], [0.0, 5.329, 2.2], [0.0, 0.0, 2.2], [1.538, 2.664, 2.2], [0.0, 1.776, 2.831], [-4.615, 4.441, 2.831], [-3.077, 7.105, 2.831], [1.538, 4.441, 2.831], [-1.538, 4.441, 2.831], [0.004, 1.774, 4.722], [-4.614, 4.444, 4.722], [-3.079, 7.104, 4.72], [1.54, 4.439, 4.721], [-1.538, 4.443, 4.721], [1.54, 0.888, 5.356], [-3.077, 3.553, 5.342], [-1.54, 6.222, 5.342], [3.08, 3.549, 5.341], [0.0, 3.55, 5.342], [-3.081, 3.553, 7.229], [-0.001, 3.548, 7.229], [3.082, 3.543, 7.234], [-1.543, 6.226, 7.234], [1.546, 0.892, 7.257], [-1.546, 2.652, 7.831], [-0.014, 5.327, 7.832], [1.543, 2.676, 7.868], [-3.063, 5.325, 7.868], [0.009, 0.005, 7.872], [-1.598, 2.647, 9.711], [-0.044, 5.284, 9.711], [1.517, 2.704, 9.784], [-3.052, 5.29, 9.784], [0.063, 0.036, 9.788], [-0.072, 3.536, 10.38], [-3.126, 3.497, 10.38], [-4.552, 6.253, 10.406], [-1.514, 6.246, 10.456], [3.115, 3.557, 10.456], [3.004, 1.733, 11.937], [0.204, 6.1, 12.235], [-0.766, 2.452, 12.235], [1.485, 3.842, 13.377], [-2.082, 4.691, 13.375], [0.496, 0.285, 13.46], [1.487, 3.818, 16.014], [-2.104, 4.707, 16.01], [-0.823, 2.489, 16.257], [0.205, 6.035, 16.261], [0.451, 0.259, 16.078], [2.761, 1.593, 16.269], [0.203, 6.038, 19.086], [-0.823, 2.485, 19.082], [2.764, 1.597, 19.083], [1.484, 3.818, 18.916], [0.457, 0.264, 18.932], [-2.105, 4.706, 18.925]]}}, {"contact_face": "(111)", "contact_strains_percent": [5.4, 5.4], "area_angstrom2": 57.4, "formula": "C63Sc20Se20Si63", "electron_barrier_eV": 0.87, "hole_barrier_eV": 2.04, "interface_energy_J_per_m2": 1.33, "rough_electron_barrier_at_the_opposite_face_eV": 0.73, "k_mesh": [4, 4, 1], "largest_force_eV_per_angstrom": 0.069, "relaxation_settled": true, "thickest_mixed_layer_angstrom": 0.0, "contact_atoms": 40, "contact_atoms_over_3.6_angstrom_from_the_semiconductors": 26, "structure_from_the_learned_potential": {"lattice_angstrom": [[6.153, 5.329, 0.0], [-7.692, 2.664, 0.0], [2.806, -1.343, 38.264]], "species": ["Se", "Se", "Se", "Se", "Sc", "Sc", "Sc", "Sc", "Se", "Se", "Se", "Se", "Si", "Si", "Si", "Si", "Si", "Si", "Si", "C", "C", "C", "C", "C", "C", "C", "Si", "Si", "Si", "Si", "Si", "Si", "Si", "C", "C", "C", "C", "C", "C", "C", "Si", "Si", "Si", "Si", "Si", "Si", "Si", "C", "C", "C", "C", "C", "C", "C", "Si", "Si", "Si", "Si", "Si", "Si", "Si", "C", "C", "C", "C", "C", "C", "C", "Si", "Si", "Si", "Si", "Si", "Si", "Si", "C", "C", "C", "C", "C", "C", "C", "Si", "Si", "Si", "Si", "Si", "Si", "Si", "C", "C", "C", "C", "C", "C", "C", "Si", "Si", "Si", "Si", "Si", "Si", "Si", "C", "C", "C", "C", "C", "C", "C", "Si", "Si", "Si", "Si", "Si", "Si", "Si", "C", "C", "C", "C", "C", "C", "C", "Si", "Si", "Si", "Si", "Si", "Si", "Si", "C", "C", "C", "C", "C", "C", "C", "Sc", "Sc", "Sc", "Sc", "Se", "Se", "Se", "Se", "Sc", "Sc", "Sc", "Sc", "Se", "Se", "Se", "Se", "Sc", "Sc", "Sc", "Sc", "Se", "Se", "Se", "Se", "Sc", "Sc", "Sc", "Sc"], "cartesian_positions_angstrom": [[-1.185, 7.615, -15.619], [2.514, 6.072, -15.627], [-0.593, 3.608, -15.478], [-4.302, 4.884, -15.393], [-1.344, 1.164, -14.347], [-5.313, 3.37, -13.436], [1.755, 4.519, -13.277], [-2.091, 4.652, -13.236], [4.372, 4.329, -12.693], [0.384, 2.203, -12.63], [-3.082, 2.188, -12.634], [-0.075, 6.381, -12.632], [1.569, 4.442, -10.477], [-4.59, 4.416, -10.513], [-1.585, 4.436, -10.466], [4.585, 4.428, -10.339], [0.04, 1.822, -10.31], [-0.008, 7.039, -10.305], [-3.081, 1.833, -10.288], [-1.526, 0.905, -9.834], [-6.146, 3.52, -9.809], [-0.0, 3.589, -9.769], [1.559, 6.218, -9.759], [3.072, 3.525, -9.771], [-1.565, 6.216, -9.758], [-3.093, 3.573, -9.718], [-0.001, 3.567, -7.881], [-6.143, 3.548, -7.876], [3.074, 3.538, -7.882], [1.545, 6.217, -7.855], [-1.532, 0.895, -7.867], [-1.549, 6.214, -7.856], [-3.084, 3.564, -7.851], [1.535, 2.661, -7.267], [0.002, 0.004, -7.264], [3.085, 5.324, -7.267], [0.0, 5.336, -7.254], [-1.537, 2.668, -7.261], [-4.617, 2.664, -7.245], [-3.08, 5.333, -7.238], [-4.615, 2.665, -5.343], [-3.077, 5.331, -5.342], [-1.537, 2.665, -5.351], [0.001, 5.329, -5.347], [0.002, 0.003, -5.349], [1.538, 2.664, -5.354], [3.08, 5.327, -5.351], [-6.154, 3.554, -4.725], [3.075, 3.553, -4.726], [-3.075, 3.552, -4.724], [-1.536, 6.219, -4.724], [-1.537, 0.888, -4.727], [0.001, 3.552, -4.727], [1.541, 6.216, -4.726], [-6.153, 3.553, -2.831], [3.077, 3.553, -2.831], [-3.077, 3.553, -2.831], [-1.538, 6.217, -2.831], [-1.538, 0.888, -2.831], [0.0, 3.553, -2.831], [1.538, 6.217, -2.831], [0.0, 1.776, -2.204], [1.538, 4.441, -2.204], [-4.615, 4.441, -2.204], [4.615, 4.441, -2.204], [-3.077, 1.776, -2.204], [-1.538, 4.441, -2.204], [0.0, 7.105, -2.204], [0.0, 1.776, -0.317], [1.538, 4.441, -0.317], [-4.615, 4.441, -0.317], [4.615, 4.441, -0.317], [-3.077, 1.776, -0.317], [-1.538, 4.441, -0.317], [0.0, 7.105, -0.317], [-4.615, 2.664, 0.307], [-3.077, 5.329, 0.307], [-1.538, 2.664, 0.307], [0.0, 5.329, 0.307], [0.0, 0.0, 0.307], [1.538, 2.664, 0.307], [3.077, 5.329, 0.307], [-4.615, 2.664, 2.2], [-3.077, 5.329, 2.2], [-1.538, 2.664, 2.2], [0.0, 5.329, 2.2], [0.0, 0.0, 2.2], [1.538, 2.664, 2.2], [3.077, 5.329, 2.2], [0.0, 1.776, 2.831], [1.538, 4.441, 2.831], [-4.615, 4.441, 2.831], [4.615, 4.441, 2.831], [-3.077, 1.776, 2.831], [-1.538, 4.441, 2.831], [0.0, 7.105, 2.831], [-0.003, 1.775, 4.72], [1.537, 4.442, 4.718], [-4.62, 4.441, 4.716], [4.617, 4.439, 4.718], [-3.078, 1.769, 4.714], [-1.535, 4.437, 4.716], [0.005, 7.104, 4.716], [-6.158, 3.55, 5.351], [3.074, 3.556, 5.346], [-3.08, 3.545, 5.332], [-1.529, 6.216, 5.342], [-1.541, 0.884, 5.354], [0.003, 3.551, 5.355], [1.54, 6.215, 5.361], [-3.081, 3.539, 7.198], [-1.518, 6.216, 7.216], [-6.164, 3.551, 7.231], [3.072, 3.557, 7.224], [-1.551, 0.884, 7.236], [0.009, 3.546, 7.237], [1.541, 6.213, 7.25], [-3.062, 5.319, 7.783], [-1.545, 2.666, 7.845], [-4.625, 2.67, 7.858], [6.137, 5.324, 7.872], [1.55, 2.649, 7.872], [0.007, 5.322, 7.882], [3.075, 5.329, 7.901], [-3.049, 5.31, 9.613], [-1.519, 2.731, 9.725], [-4.652, 2.716, 9.744], [6.06, 5.319, 9.764], [1.617, 2.655, 9.775], [0.027, 5.252, 9.786], [3.076, 5.285, 9.819], [3.167, 3.509, 10.387], [0.062, 3.501, 10.395], [-3.097, 3.593, 10.423], [-1.558, 6.162, 10.429], [1.53, 6.258, 10.448], [-1.561, 0.97, 10.464], [-6.229, 3.511, 10.475], [-3.06, 1.838, 11.882], [-0.12, 6.995, 11.894], [0.12, 1.998, 11.991], [-3.274, 5.428, 12.117], [-1.636, 3.505, 13.65], [5.443, 4.874, 13.659], [2.274, 2.184, 13.759], [1.524, 6.229, 13.896], [0.709, 3.93, 15.277], [-2.292, 1.357, 15.335], [-6.167, 2.683, 15.35], [-3.126, 5.288, 15.385], [-0.786, 5.749, 16.738], [3.04, 4.443, 16.729], [-3.866, 3.081, 16.794], [-0.017, 1.771, 16.77], [2.302, 2.23, 18.236], [-1.556, 3.554, 18.252], [5.354, 4.86, 18.223], [1.504, 6.171, 18.25], [-3.087, 5.316, 19.745], [0.734, 3.95, 19.745], [-6.174, 2.67, 19.728], [-2.331, 1.33, 19.739], [-0.05, 1.736, 21.228], [-3.858, 3.136, 21.214], [3.022, 4.427, 21.141], [-0.73, 5.752, 21.163]]}, "structure_relaxed_in_r2scan": {"lattice_angstrom": [[6.153, 5.329, 0.0], [-7.692, 2.664, 0.0], [2.95, -1.012, 38.464]], "species": ["Se", "Se", "Se", "Se", "Sc", "Sc", "Sc", "Sc", "Se", "Se", "Se", "Se", "Si", "Si", "Si", "Si", "Si", "Si", "Si", "C", "C", "C", "C", "C", "C", "C", "Si", "Si", "Si", "Si", "Si", "Si", "Si", "C", "C", "C", "C", "C", "C", "C", "Si", "Si", "Si", "Si", "Si", "Si", "Si", "C", "C", "C", "C", "C", "C", "C", "Si", "Si", "Si", "Si", "Si", "Si", "Si", "C", "C", "C", "C", "C", "C", "C", "Si", "Si", "Si", "Si", "Si", "Si", "Si", "C", "C", "C", "C", "C", "C", "C", "Si", "Si", "Si", "Si", "Si", "Si", "Si", "C", "C", "C", "C", "C", "C", "C", "Si", "Si", "Si", "Si", "Si", "Si", "Si", "C", "C", "C", "C", "C", "C", "C", "Si", "Si", "Si", "Si", "Si", "Si", "Si", "C", "C", "C", "C", "C", "C", "C", "Si", "Si", "Si", "Si", "Si", "Si", "Si", "C", "C", "C", "C", "C", "C", "C", "Sc", "Sc", "Sc", "Sc", "Se", "Se", "Se", "Se", "Sc", "Sc", "Sc", "Sc", "Se", "Se", "Se", "Se", "Sc", "Sc", "Sc", "Sc", "Se", "Se", "Se", "Se", "Sc", "Sc", "Sc", "Sc"], "cartesian_positions_angstrom": [[-1.416, 7.244, -15.802], [2.476, 5.828, -15.745], [-0.717, 3.261, -15.705], [-4.47, 4.592, -15.714], [-1.335, 0.932, -14.398], [-4.892, 3.992, -13.137], [1.717, 4.901, -13.2], [-1.547, 4.48, -13.277], [4.223, 3.934, -12.752], [0.384, 2.364, -12.697], [-3.008, 2.158, -12.653], [-0.094, 6.803, -12.671], [1.565, 4.473, -10.466], [-4.598, 4.431, -10.444], [-1.532, 4.429, -10.482], [4.583, 4.391, -10.363], [0.047, 1.841, -10.335], [-0.011, 7.094, -10.328], [-3.077, 1.841, -10.299], [-1.524, 0.891, -9.868], [-6.164, 3.547, -9.765], [0.02, 3.584, -9.742], [1.55, 6.256, -9.749], [3.073, 3.547, -9.736], [-1.55, 6.218, -9.771], [-3.061, 3.574, -9.71], [0.008, 3.569, -7.875], [-6.152, 3.559, -7.862], [3.076, 3.55, -7.87], [1.544, 6.236, -7.859], [-1.529, 0.892, -7.879], [-1.547, 6.217, -7.871], [-3.071, 3.569, -7.853], [1.538, 2.669, -7.242], [-0.002, 0.003, -7.249], [3.083, 5.338, -7.257], [0.002, 5.343, -7.251], [-1.53, 2.665, -7.25], [-4.615, 2.678, -7.232], [-3.074, 5.338, -7.23], [-4.616, 2.671, -5.345], [-3.074, 5.334, -5.344], [-1.534, 2.665, -5.352], [0.001, 5.335, -5.352], [-0.001, 0.004, -5.349], [1.54, 2.667, -5.35], [3.082, 5.334, -5.353], [-6.154, 3.556, -4.717], [3.077, 3.558, -4.72], [-3.073, 3.555, -4.719], [-1.536, 6.222, -4.718], [-1.536, 0.891, -4.718], [0.002, 3.558, -4.722], [1.541, 6.22, -4.722], [-6.153, 3.553, -2.831], [3.077, 3.553, -2.831], [-3.077, 3.553, -2.831], [-1.538, 6.217, -2.831], [-1.538, 0.888, -2.831], [0.0, 3.553, -2.831], [1.538, 6.217, -2.831], [0.0, 1.776, -2.204], [1.538, 4.441, -2.204], [-4.615, 4.441, -2.204], [4.615, 4.441, -2.204], [-3.077, 1.776, -2.204], [-1.538, 4.441, -2.204], [0.0, 7.105, -2.204], [0.0, 1.776, -0.317], [1.538, 4.441, -0.317], [-4.615, 4.441, -0.317], [4.615, 4.441, -0.317], [-3.077, 1.776, -0.317], [-1.538, 4.441, -0.317], [0.0, 7.105, -0.317], [-4.615, 2.664, 0.307], [-3.077, 5.329, 0.307], [-1.538, 2.664, 0.307], [0.0, 5.329, 0.307], [0.0, 0.0, 0.307], [1.538, 2.664, 0.307], [3.077, 5.329, 0.307], [-4.615, 2.664, 2.2], [-3.077, 5.329, 2.2], [-1.538, 2.664, 2.2], [0.0, 5.329, 2.2], [0.0, 0.0, 2.2], [1.538, 2.664, 2.2], [3.077, 5.329, 2.2], [0.0, 1.776, 2.831], [1.538, 4.441, 2.831], [-4.615, 4.441, 2.831], [4.615, 4.441, 2.831], [-3.077, 1.776, 2.831], [-1.538, 4.441, 2.831], [0.0, 7.105, 2.831], [-0.002, 1.775, 4.721], [1.538, 4.442, 4.72], [-4.619, 4.441, 4.718], [4.616, 4.439, 4.72], [-3.079, 1.77, 4.716], [-1.536, 4.438, 4.718], [0.004, 7.104, 4.718], [-6.158, 3.55, 5.346], [3.074, 3.555, 5.346], [-3.08, 3.546, 5.329], [-1.531, 6.217, 5.341], [-1.541, 0.884, 5.349], [0.002, 3.551, 5.35], [1.539, 6.215, 5.357], [-3.081, 3.543, 7.204], [-1.521, 6.212, 7.224], [-6.164, 3.553, 7.234], [3.074, 3.554, 7.235], [-1.551, 0.884, 7.239], [0.01, 3.548, 7.242], [1.54, 6.213, 7.255], [-3.062, 5.317, 7.791], [-1.547, 2.666, 7.836], [-4.626, 2.672, 7.851], [6.139, 5.323, 7.865], [1.548, 2.648, 7.867], [0.007, 5.323, 7.879], [3.077, 5.331, 7.893], [-3.066, 5.316, 9.637], [-1.517, 2.721, 9.719], [-4.646, 2.712, 9.738], [6.078, 5.324, 9.76], [1.604, 2.667, 9.782], [0.022, 5.256, 9.789], [3.079, 5.277, 9.82], [3.154, 3.513, 10.379], [0.042, 3.506, 10.387], [-3.094, 3.578, 10.41], [-1.556, 6.171, 10.415], [1.534, 6.261, 10.431], [-1.549, 0.962, 10.454], [-6.216, 3.509, 10.464], [-3.054, 1.823, 11.859], [-0.117, 6.996, 11.878], [0.121, 1.997, 12.023], [-3.213, 5.395, 12.158], [-1.648, 3.494, 13.676], [5.445, 4.887, 13.657], [2.272, 2.222, 13.756], [1.518, 6.258, 13.901], [0.732, 3.934, 15.288], [-2.236, 1.275, 15.308], [-6.2, 2.729, 15.32], [-3.127, 5.37, 15.35], [-0.788, 5.769, 16.754], [3.039, 4.449, 16.747], [-3.853, 3.1, 16.791], [-0.028, 1.784, 16.777], [2.244, 2.285, 18.238], [-1.514, 3.539, 18.324], [5.352, 4.898, 18.175], [1.527, 6.148, 18.271], [-3.093, 5.334, 19.762], [0.754, 3.975, 19.761], [-6.16, 2.676, 19.737], [-2.334, 1.33, 19.766], [-0.045, 1.799, 21.242], [-3.862, 3.12, 21.302], [3.0, 4.448, 21.238], [-0.738, 5.72, 21.217]]}}, {"contact_face": "(110)", "contact_strains_percent": [6.2, -2.4], "area_angstrom2": 65.6, "formula": "C72Sc20Se22Si72", "electron_barrier_eV": 1.03, "hole_barrier_eV": 1.88, "interface_energy_J_per_m2": 1.52, "rough_electron_barrier_at_the_opposite_face_eV": 0.72, "k_mesh": [6, 2, 1], "largest_force_eV_per_angstrom": 0.089, "relaxation_settled": true, "thickest_mixed_layer_angstrom": 0.0, "contact_atoms": 42, "contact_atoms_over_3.6_angstrom_from_the_semiconductors": 29, "structure_from_the_learned_potential": {"lattice_angstrom": [[4.615, 2.664, 0.0], [-6.153, 10.658, 0.0], [1.037, -6.158, 37.54]], "species": ["Se", "Se", "Se", "Sc", "Sc", "Sc", "Sc", "Se", "Se", "Se", "Se", "Si", "Si", "Si", "Si", "Si", "Si", "Si", "Si", "C", "C", "C", "C", "C", "C", "C", "C", "Si", "Si", "Si", "Si", "Si", "Si", "Si", "Si", "C", "C", "C", "C", "C", "C", "C", "C", "Si", "Si", "Si", "Si", "Si", "Si", "Si", "Si", "C", "C", "C", "C", "C", "C", "C", "C", "Si", "Si", "Si", "Si", "Si", "Si", "Si", "Si", "C", "C", "C", "C", "C", "C", "C", "C", "Si", "Si", "Si", "Si", "Si", "Si", "Si", "Si", "C", "C", "C", "C", "C", "C", "C", "C", "Si", "Si", "Si", "Si", "Si", "Si", "Si", "Si", "C", "C", "C", "C", "C", "C", "C", "C", "Si", "Si", "Si", "Si", "Si", "Si", "Si", "Si", "C", "C", "C", "C", "C", "C", "C", "C", "Si", "Si", "Si", "Si", "Si", "Si", "Si", "Si", "C", "C", "C", "C", "C", "C", "C", "C", "Si", "Si", "Si", "Si", "Si", "Si", "Si", "Si", "C", "C", "C", "C", "C", "C", "C", "C", "Sc", "Sc", "Sc", "Sc", "Se", "Se", "Se", "Se", "Se", "Se", "Sc", "Sc", "Sc", "Sc", "Sc", "Sc", "Se", "Se", "Se", "Sc", "Sc", "Sc", "Se", "Se", "Se", "Sc", "Sc", "Sc", "Se", "Se", "Se"], "cartesian_positions_angstrom": [[1.246, 6.042, -15.167], [-1.127, 9.509, -14.904], [3.051, 2.267, -14.896], [0.741, 0.926, -14.789], [-3.44, 8.174, -14.789], [-1.73, 4.328, -13.131], [-2.139, 11.196, -12.96], [-4.456, 9.861, -12.798], [-2.747, 6.732, -12.697], [-0.156, 2.249, -12.697], [0.594, 5.673, -12.196], [-1.529, 9.785, -10.576], [-3.061, 12.439, -10.58], [-0.019, 1.835, -10.4], [-3.038, 7.064, -10.401], [-1.579, 4.421, -10.363], [-4.616, 9.773, -10.333], [0.047, 6.996, -10.25], [1.464, 4.538, -10.249], [3.044, 3.584, -9.879], [0.007, 8.843, -9.879], [-3.063, 8.865, -9.858], [1.529, 0.912, -9.858], [-1.535, 11.552, -9.814], [-0.014, 3.562, -9.704], [-1.538, 6.206, -9.704], [1.567, 6.236, -9.534], [-3.069, 8.877, -7.918], [1.538, 0.899, -7.919], [-1.54, 11.547, -7.919], [3.071, 3.558, -7.909], [0.0, 8.877, -7.909], [-0.008, 3.553, -7.821], [-1.542, 6.213, -7.821], [1.546, 6.222, -7.721], [-3.08, 10.656, -7.307], [-4.614, 7.993, -7.303], [4.614, 2.669, -7.303], [-1.536, 8.006, -7.268], [1.549, 2.662, -7.269], [-3.089, 5.353, -7.207], [-1.524, 2.642, -7.206], [-0.012, 5.322, -7.191], [-4.614, 7.996, -5.375], [-3.076, 10.658, -5.379], [-3.084, 5.345, -5.322], [-1.538, 8.005, -5.354], [-1.528, 2.65, -5.321], [-0.006, 5.326, -5.312], [0.003, -0.0, -5.375], [1.548, 2.659, -5.354], [-1.538, 11.546, -4.747], [1.54, 0.882, -4.739], [-0.007, 8.893, -4.721], [-3.08, 8.886, -4.739], [1.542, 6.22, -4.714], [-1.54, 6.228, -4.713], [3.083, 3.541, -4.721], [0.009, 3.545, -4.713], [-1.538, 11.546, -2.831], [1.538, 0.888, -2.831], [0.0, 8.882, -2.831], [-3.077, 8.882, -2.831], [1.538, 6.217, -2.831], [-1.538, 6.217, -2.831], [3.077, 3.553, -2.831], [0.0, 3.553, -2.831], [-3.077, 12.434, -2.204], [0.0, 1.776, -2.204], [-1.538, 9.77, -2.204], [-4.615, 9.77, -2.204], [0.0, 7.105, -2.204], [-3.077, 7.105, -2.204], [1.538, 4.441, -2.204], [-1.538, 4.441, -2.204], [-3.077, 12.434, -0.317], [0.0, 1.776, -0.317], [-1.538, 9.77, -0.317], [-4.615, 9.77, -0.317], [0.0, 7.105, -0.317], [-3.077, 7.105, -0.317], [1.538, 4.441, -0.317], [-1.538, 4.441, -0.317], [-4.615, 7.993, 0.307], [-3.077, 10.658, 0.307], [-3.077, 5.329, 0.307], [-1.538, 7.993, 0.307], [-1.538, 2.664, 0.307], [0.0, 5.329, 0.307], [0.0, 0.0, 0.307], [1.538, 2.664, 0.307], [-4.615, 7.993, 2.2], [-3.077, 10.658, 2.2], [-3.077, 5.329, 2.2], [-1.538, 7.993, 2.2], [-1.538, 2.664, 2.2], [0.0, 5.329, 2.2], [0.0, 0.0, 2.2], [1.538, 2.664, 2.2], [-3.077, 12.434, 2.831], [0.0, 1.776, 2.831], [-1.538, 9.77, 2.831], [-4.615, 9.77, 2.831], [0.0, 7.105, 2.831], [-3.077, 7.105, 2.831], [1.538, 4.441, 2.831], [-1.538, 4.441, 2.831], [-3.076, 12.428, 4.714], [0.005, 1.773, 4.717], [-1.541, 9.764, 4.724], [-4.615, 9.76, 4.725], [-0.003, 7.106, 4.721], [-3.081, 7.104, 4.731], [1.542, 4.442, 4.708], [-1.539, 4.446, 4.719], [-1.545, 11.536, 5.348], [1.544, 0.88, 5.343], [-0.006, 8.874, 5.365], [-3.073, 8.877, 5.367], [1.536, 6.216, 5.342], [-1.537, 6.222, 5.365], [3.074, 3.551, 5.329], [0.005, 3.561, 5.334], [0.01, 3.56, 7.208], [3.071, 3.541, 7.204], [1.548, 6.218, 7.218], [-4.611, 11.521, 7.228], [-1.557, 11.532, 7.237], [-1.537, 6.23, 7.256], [-0.012, 8.877, 7.256], [-3.075, 8.881, 7.266], [-1.516, 2.669, 7.795], [4.603, 2.659, 7.805], [1.521, 2.65, 7.832], [-4.62, 7.993, 7.844], [-3.067, 5.322, 7.846], [0.007, 5.337, 7.881], [-3.083, 10.642, 7.908], [-1.546, 7.989, 7.942], [-1.481, 2.628, 9.659], [4.547, 2.682, 9.683], [-0.055, 10.678, 9.722], [1.522, 7.975, 9.72], [1.52, 2.564, 9.718], [0.054, 5.392, 9.777], [-3.073, 10.674, 9.866], [-1.503, 8.037, 9.889], [3.018, 3.553, 10.264], [1.653, 6.182, 10.366], [-1.545, 11.603, 10.37], [0.058, 8.904, 10.386], [-4.676, 11.496, 10.409], [0.025, 3.573, 10.453], [-1.559, 6.204, 10.521], [-3.143, 8.87, 10.535], [1.746, 4.12, 11.879], [-1.531, 4.396, 11.847], [-3.267, 7.138, 11.915], [-5.056, 9.939, 11.979], [-0.806, 10.103, 13.398], [3.473, 2.86, 13.439], [1.148, 6.255, 13.47], [-2.09, 6.858, 15.001], [0.054, 3.331, 15.085], [-4.102, 10.426, 15.145], [0.185, 8.265, 15.184], [-1.802, 11.768, 15.254], [2.423, 4.586, 15.282], [-1.012, 5.088, 16.945], [-3.08, 8.619, 16.954], [1.032, 1.562, 16.973], [3.363, 2.85, 17.167], [1.28, 6.445, 17.015], [-0.784, 9.972, 17.106], [0.291, 8.155, 18.901], [-1.775, 11.711, 19.04], [2.286, 4.729, 18.906], [0.013, 3.331, 18.868], [-2.045, 6.865, 18.846], [-4.102, 10.41, 18.88], [-3.018, 8.649, 20.786], [1.074, 1.574, 20.805], [-1.062, 5.079, 20.705], [1.245, 6.408, 20.82], [-0.658, 9.878, 20.844], [3.313, 3.011, 20.832]]}, "structure_relaxed_in_r2scan": {"lattice_angstrom": [[4.615, 2.664, 0.0], [-6.153, 10.658, 0.0], [1.05, -6.149, 37.603]], "species": ["Se", "Se", "Se", "Sc", "Sc", "Sc", "Sc", "Se", "Se", "Se", "Se", "Si", "Si", "Si", "Si", "Si", "Si", "Si", "Si", "C", "C", "C", "C", "C", "C", "C", "C", "Si", "Si", "Si", "Si", "Si", "Si", "Si", "Si", "C", "C", "C", "C", "C", "C", "C", "C", "Si", "Si", "Si", "Si", "Si", "Si", "Si", "Si", "C", "C", "C", "C", "C", "C", "C", "C", "Si", "Si", "Si", "Si", "Si", "Si", "Si", "Si", "C", "C", "C", "C", "C", "C", "C", "C", "Si", "Si", "Si", "Si", "Si", "Si", "Si", "Si", "C", "C", "C", "C", "C", "C", "C", "C", "Si", "Si", "Si", "Si", "Si", "Si", "Si", "Si", "C", "C", "C", "C", "C", "C", "C", "C", "Si", "Si", "Si", "Si", "Si", "Si", "Si", "Si", "C", "C", "C", "C", "C", "C", "C", "C", "Si", "Si", "Si", "Si", "Si", "Si", "Si", "Si", "C", "C", "C", "C", "C", "C", "C", "C", "Si", "Si", "Si", "Si", "Si", "Si", "Si", "Si", "C", "C", "C", "C", "C", "C", "C", "C", "Sc", "Sc", "Sc", "Sc", "Se", "Se", "Se", "Se", "Se", "Se", "Sc", "Sc", "Sc", "Sc", "Sc", "Sc", "Se", "Se", "Se", "Sc", "Sc", "Sc", "Se", "Se", "Se", "Sc", "Sc", "Sc", "Se", "Se", "Se"], "cartesian_positions_angstrom": [[1.254, 6.04, -15.178], [-1.14, 9.518, -14.922], [3.053, 2.25, -14.921], [0.717, 0.956, -14.784], [-3.424, 8.134, -14.788], [-1.751, 4.318, -13.121], [-2.178, 11.178, -13.021], [-4.486, 9.842, -12.825], [-2.719, 6.746, -12.687], [-0.131, 2.267, -12.687], [0.589, 5.671, -12.208], [-1.543, 9.816, -10.597], [-3.039, 12.408, -10.597], [-0.014, 1.826, -10.384], [-3.041, 7.069, -10.384], [-1.584, 4.415, -10.384], [-4.625, 9.765, -10.325], [0.039, 7.002, -10.257], [1.468, 4.527, -10.257], [3.047, 3.574, -9.881], [0.004, 8.846, -9.881], [-3.067, 8.869, -9.849], [1.532, 0.904, -9.849], [-1.523, 11.556, -9.763], [-0.015, 3.559, -9.706], [-1.541, 6.202, -9.706], [1.561, 6.231, -9.547], [-3.069, 8.877, -7.918], [1.538, 0.898, -7.918], [-1.532, 11.55, -7.902], [3.07, 3.554, -7.913], [-0.003, 8.876, -7.913], [-0.007, 3.555, -7.83], [-1.54, 6.21, -7.83], [1.551, 6.225, -7.739], [-3.08, 10.657, -7.294], [-4.608, 7.988, -7.281], [4.613, 2.673, -7.281], [-1.536, 8.002, -7.262], [1.547, 2.663, -7.262], [-3.087, 5.351, -7.206], [-1.525, 2.645, -7.206], [-0.008, 5.325, -7.192], [-4.613, 7.992, -5.372], [-3.078, 10.657, -5.376], [-3.085, 5.344, -5.327], [-1.539, 8.004, -5.356], [-1.53, 2.651, -5.327], [-0.009, 5.324, -5.319], [-0.001, 0.003, -5.372], [1.547, 2.659, -5.356], [-1.539, 11.546, -4.741], [1.539, 0.884, -4.732], [-0.007, 8.89, -4.716], [-3.08, 8.885, -4.732], [1.54, 6.219, -4.713], [-1.542, 6.227, -4.711], [3.08, 3.543, -4.716], [0.007, 3.545, -4.711], [-1.538, 11.546, -2.831], [1.538, 0.888, -2.831], [0.0, 8.882, -2.831], [-3.077, 8.882, -2.831], [1.538, 6.217, -2.831], [-1.538, 6.217, -2.831], [3.077, 3.553, -2.831], [0.0, 3.553, -2.831], [-3.077, 12.434, -2.204], [0.0, 1.776, -2.204], [-1.538, 9.77, -2.204], [-4.615, 9.77, -2.204], [0.0, 7.105, -2.204], [-3.077, 7.105, -2.204], [1.538, 4.441, -2.204], [-1.538, 4.441, -2.204], [-3.077, 12.434, -0.317], [0.0, 1.776, -0.317], [-1.538, 9.77, -0.317], [-4.615, 9.77, -0.317], [0.0, 7.105, -0.317], [-3.077, 7.105, -0.317], [1.538, 4.441, -0.317], [-1.538, 4.441, -0.317], [-4.615, 7.993, 0.307], [-3.077, 10.658, 0.307], [-3.077, 5.329, 0.307], [-1.538, 7.993, 0.307], [-1.538, 2.664, 0.307], [0.0, 5.329, 0.307], [0.0, 0.0, 0.307], [1.538, 2.664, 0.307], [-4.615, 7.993, 2.2], [-3.077, 10.658, 2.2], [-3.077, 5.329, 2.2], [-1.538, 7.993, 2.2], [-1.538, 2.664, 2.2], [0.0, 5.329, 2.2], [0.0, 0.0, 2.2], [1.538, 2.664, 2.2], [-3.077, 12.434, 2.831], [0.0, 1.776, 2.831], [-1.538, 9.77, 2.831], [-4.615, 9.77, 2.831], [0.0, 7.105, 2.831], [-3.077, 7.105, 2.831], [1.538, 4.441, 2.831], [-1.538, 4.441, 2.831], [-3.077, 12.43, 4.713], [0.002, 1.775, 4.717], [-1.543, 9.768, 4.721], [-4.616, 9.765, 4.724], [-0.004, 7.109, 4.718], [-3.082, 7.107, 4.729], [1.54, 4.443, 4.707], [-1.539, 4.446, 4.719], [-1.545, 11.54, 5.345], [1.542, 0.884, 5.342], [-0.008, 8.878, 5.359], [-3.075, 8.88, 5.361], [1.534, 6.218, 5.338], [-1.538, 6.224, 5.358], [3.071, 3.552, 5.329], [0.004, 3.562, 5.332], [0.006, 3.559, 7.209], [3.07, 3.545, 7.208], [1.544, 6.221, 7.218], [-4.618, 11.527, 7.23], [-1.559, 11.539, 7.237], [-1.538, 6.233, 7.251], [-0.014, 8.883, 7.254], [-3.079, 8.888, 7.262], [-1.522, 2.674, 7.795], [4.599, 2.664, 7.812], [1.519, 2.655, 7.833], [-4.621, 7.998, 7.84], [-3.068, 5.326, 7.837], [0.001, 5.337, 7.876], [-3.085, 10.649, 7.903], [-1.551, 7.993, 7.932], [-1.513, 2.626, 9.659], [4.543, 2.679, 9.695], [-0.066, 10.678, 9.72], [1.506, 7.983, 9.709], [1.513, 2.569, 9.72], [0.036, 5.376, 9.774], [-3.089, 10.679, 9.86], [-1.518, 8.038, 9.877], [3.01, 3.559, 10.267], [1.623, 6.191, 10.349], [-1.553, 11.597, 10.369], [0.042, 8.904, 10.372], [-4.686, 11.505, 10.411], [0.001, 3.565, 10.453], [-1.574, 6.199, 10.508], [-3.155, 8.871, 10.524], [1.731, 4.064, 11.916], [-1.561, 4.387, 11.826], [-3.258, 7.141, 11.899], [-5.048, 9.92, 11.996], [-0.767, 10.104, 13.413], [3.507, 2.884, 13.448], [1.153, 6.226, 13.473], [-2.037, 6.86, 15.047], [0.069, 3.33, 15.15], [-4.078, 10.434, 15.158], [0.237, 8.272, 15.209], [-1.778, 11.773, 15.255], [2.438, 4.589, 15.316], [-0.984, 5.099, 17.016], [-3.054, 8.606, 16.937], [1.047, 1.55, 16.988], [3.382, 2.837, 17.173], [1.312, 6.446, 17.027], [-0.773, 9.986, 17.121], [0.308, 8.149, 18.901], [-1.779, 11.741, 19.059], [2.305, 4.721, 18.91], [0.046, 3.303, 18.914], [-2.047, 6.897, 18.887], [-4.079, 10.403, 18.928], [-3.004, 8.61, 20.911], [1.047, 1.604, 20.931], [-1.042, 5.088, 20.701], [1.268, 6.415, 20.853], [-0.666, 9.89, 20.845], [3.325, 2.986, 20.852]]}}], "notes_on_the_results": {"notes": ["the search could add or remove atoms at the chemical potentials given, as if from a reservoir, and the interface energy includes what that gained; had the two crystals been their only source, with pure elements left over, the same cells would give 1.40 J/m², or less if those elements reacted in turn"]}, "run_times": ["structure search with the learned potential PET-MAD, 4 runs (120 to 222 atoms): 482 to 864 s each on 16 vCPUs (AMD EPYC).", "r²SCAN relaxation in our DFT code, 4 runs (120 to 222 atoms): 236 to 733 s each on 16 vCPUs (Intel Xeon).", "r²SCAN single point in our DFT code (222 atoms): 1,173 s on 16 vCPUs (Intel Xeon).", "r²SCAN single point in our DFT code, 3 runs (120 to 186 atoms): 124 to 169 s each on 16 vCPUs (Intel Xeon)."]}